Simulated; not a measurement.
{"formula": "Pd17Se15", "space_group": "Pm-3m", "property": "plasma frequency and Fermi velocity", "method": {"name": "r²SCAN", "program": "The DFT code and BoltzTraP2 26.3.1", "known_error": "In our tests on 28 metals, its plasma frequencies missed the measured ones by 13% in the median and were mostly too high, most of all in the magnets Fe and FeSn, at 1.7 and 2.6 times the measured."}, "notes": ["BoltzTraP2 interpolated the bands from 2280 irreducible k-points. The sums over the Fermi surface are at 300 K, without spin–orbit coupling. The plasma frequency is Drude's, unscreened. All electrons are taken to have one mean free path λ, which isn't calculated. Correlations that make electrons heavier are left out."], "values": {"plasma_frequency_eV": 1.47, "rms_fermi_velocity_1e5_m_per_s": 1.97, "resistivity_times_mean_free_path_1e-16_ohm_m2": 52.6}, "structure": {"cell": {"a": 10.695}, "sites": [["Pd", "1a", 0, 0, 0], ["Pd", "3c", 0, 0.5, 0.5], ["Pd", "6f", 0.2598, 0.5, 0.5], ["Pd", "24m", 0.1486, 0.1486, 0.3499], ["Se", "6e", 0.2414, 0, 0], ["Se", "12i", 0, 0.3306, 0.3306], ["Se", "12j", 0.5, 0.2699, 0.2699]], "relaxed_in": "r²SCAN", "starting_structure": "a measured one from the Crystallography Open Database"}, "ground_state": {"method": "r²SCAN", "program": "dft", "energy_above_hull_meV_per_atom": 0, "magnetic_order": "none"}, "notes_on_the_results": {"notes": ["On their own k-mesh, these sums have 0.41 states per eV and atom at the Fermi level."]}, "run_times": {"this_property": ["r²SCAN single point with band energies, 32 runs (64 atoms, 54 k-points): from 51 s (bands at 8 k-points) to 14 min (bands at 228 k-points) on 16 vCPUs (AMD EPYC), summing to 3.5 h.", "BoltzTraP2, band interpolation and Boltzmann transport, 7 runs (64 atoms): from 4 s (18 bands, 8 irreducible k-points) to 87 s (19 bands, 2,280 irreducible k-points) on 4 vCPUs, summing to 2.3 min.", "Together these used 56 vCPU-hours."]}}